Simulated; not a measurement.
{"series": "Loss of OiPr from M(OiPr)3 as a radical, in the gas", "what_changes": "the central atom, M", "about": "These values are gathered from the members' own records, and the series may have further members that aren't given here. A pair of members is compared in the methods that have both. The methods disagree on it if two put it in opposite orders, each by more than any stated margin, and it's otherwise too close to tell if one is within that margin. Signs are counted likewise. A percentage is null where the mean size is within the margin. Agreement between methods doesn't show that they're right.", "quantities": [{"quantity": "the reaction's enthalpy at 298 K, in kJ/mol", "methods_and_checks": [{"for": ["Sc(OiPr)3", "Y(OiPr)3", "La(OiPr)3", "Lu(OiPr)3"], "about": "Single points, in Gaussian bases, on PBE0-D3(BJ) structures, with shared vibrational and spin–orbit terms. CCSD(T) is in a triple-zeta basis, with MP2's correction to quadruple zeta. A member may never have been made. The check that follows covers only the members that are marked as within it. On 30 measured transition metals' bond enthalpies (nearly all to F, Cl or methyl, and none of them to Zr or Hf), ωB97M-V is off by a mean of 18 kJ/mol (4.8%), and passes the marks that were set beforehand."}, {"for": ["B(OiPr)3", "Al(OiPr)3", "In(OiPr)3", "P(OiPr)3", "As(OiPr)3", "Sb(OiPr)3", "Bi(OiPr)3"], "about": "Single points, in Gaussian bases, on PBE0-D3(BJ) structures, with shared vibrational and spin–orbit terms. CCSD(T) is in a triple-zeta basis, with MP2's correction to quadruple zeta. A member may never have been made. The check that follows covers only the members that are marked as within it. On 36 measured main-group bond enthalpies (nearly all to H, halogens or alkyls, and none of them to Ga or In), ωB97M-V is off by a mean of 10 kJ/mol (3.1%), and passes the marks that were set beforehand."}], "members": [{"member": "Sc(OiPr)3", "ωB97M-V": 476.7, "PBE0-D3(BJ)": 457.6, "r²SCAN-D4": 456.9, "ωB97M(2)": 475.7, "CCSD(T)": 494.7}, {"member": "Y(OiPr)3", "ωB97M-V": 468.2, "PBE0-D3(BJ)": 439.7, "r²SCAN-D4": 438.3, "ωB97M(2)": 459.2, "CCSD(T)": 471.4}, {"member": "La(OiPr)3", "ωB97M-V": 458.1, "PBE0-D3(BJ)": 434.3, "r²SCAN-D4": 431.4, "ωB97M(2)": 448.8, "CCSD(T)": 454.9}, {"member": "Lu(OiPr)3", "ωB97M-V": 452.8, "PBE0-D3(BJ)": 426.7, "r²SCAN-D4": 428.2, "ωB97M(2)": 441.0, "CCSD(T)": 455.4}, {"member": "B(OiPr)3", "ωB97M-V": 574.2, "PBE0-D3(BJ)": 542.4, "r²SCAN-D4": 533.0, "ωB97M(2)": 571.7, "CCSD(T)": 574.2}, {"member": "Al(OiPr)3", "ωB97M-V": 494.5, "PBE0-D3(BJ)": 459.5, "r²SCAN-D4": 458.1, "ωB97M(2)": 485.6, "CCSD(T)": 493.3}, {"member": "In(OiPr)3", "ωB97M-V": 305.3, "PBE0-D3(BJ)": 280.5, "r²SCAN-D4": 275.1, "ωB97M(2)": 313.7, "CCSD(T)": 316.3}, {"member": "P(OiPr)3", "ωB97M-V": 395.5, "PBE0-D3(BJ)": 370.9, "r²SCAN-D4": 364.0, "ωB97M(2)": 399.0, "CCSD(T)": 399.7}, {"member": "As(OiPr)3", "ωB97M-V": 329.6, "PBE0-D3(BJ)": 314.7, "r²SCAN-D4": 311.3, "ωB97M(2)": 340.5, "CCSD(T)": 338.7}, {"member": "Sb(OiPr)3", "ωB97M-V": 324.4, "PBE0-D3(BJ)": 309.0, "r²SCAN-D4": 306.7, "ωB97M(2)": 333.7, "CCSD(T)": 334.0}, {"member": "Bi(OiPr)3", "ωB97M-V": 278.0, "PBE0-D3(BJ)": 265.6, "r²SCAN-D4": 264.2, "ωB97M(2)": 287.8, "CCSD(T)": 289.2}], "agreement": {"margin": 4.0, "all methods": {"on_each_member's_sign": {"agree": 11, "disagree": 0}, "on_each_pair's_order": {"agree": 53, "disagree": 0, "too_close_to_tell": 2}}, "PBE0-D3(BJ) against ωB97M-V": {"on_each_member's_sign": {"agree": 11, "disagree": 0}, "on_each_pair's_order": {"agree": 54, "disagree": 0, "too_close_to_tell": 1}, "mean_difference": -23.3, "mean_absolute_difference_as_percent_of_the_mean_size": 5.6, "mean_absolute_difference_in_changes_between_members_as_percent_of_their_mean_size": 7.7}, "r²SCAN-D4 against ωB97M-V": {"on_each_member's_sign": {"agree": 11, "disagree": 0}, "on_each_pair's_order": {"agree": 53, "disagree": 0, "too_close_to_tell": 2}, "mean_difference": -26.4, "mean_absolute_difference_as_percent_of_the_mean_size": 6.4, "mean_absolute_difference_in_changes_between_members_as_percent_of_their_mean_size": 9.1}, "ωB97M(2) against ωB97M-V": {"on_each_member's_sign": {"agree": 11, "disagree": 0}, "on_each_pair's_order": {"agree": 55, "disagree": 0}, "mean_difference": -0.0545, "mean_absolute_difference_as_percent_of_the_mean_size": 1.9, "mean_absolute_difference_in_changes_between_members_as_percent_of_their_mean_size": 9.4}, "CCSD(T) against ωB97M-V": {"on_each_member's_sign": {"agree": 11, "disagree": 0}, "on_each_pair's_order": {"agree": 53, "disagree": 0, "too_close_to_tell": 2}, "mean_difference": 5.86, "mean_absolute_difference_as_percent_of_the_mean_size": 1.6, "mean_absolute_difference_in_changes_between_members_as_percent_of_their_mean_size": 6.9}}}, {"quantity": "the length of the bond that breaks, in Å", "methods_and_checks": ["Relaxed in PBE0-D3(BJ), in the DFT code. On 33 measured gas-phase bond lengths, PBE0-D3(BJ) is off by a mean of 0.009 Å (0.5%), and passes the marks that were set beforehand."], "members": [{"member": "Sc(OiPr)3", "PBE0-D3(BJ)": 1.874}, {"member": "Y(OiPr)3", "PBE0-D3(BJ)": 2.026}, {"member": "La(OiPr)3", "PBE0-D3(BJ)": 2.142}, {"member": "Lu(OiPr)3", "PBE0-D3(BJ)": 1.991}, {"member": "B(OiPr)3", "PBE0-D3(BJ)": 1.364}, {"member": "Al(OiPr)3", "PBE0-D3(BJ)": 1.684}, {"member": "In(OiPr)3", "PBE0-D3(BJ)": 1.983}, {"member": "P(OiPr)3", "PBE0-D3(BJ)": 1.643}, {"member": "As(OiPr)3", "PBE0-D3(BJ)": 1.791}, {"member": "Sb(OiPr)3", "PBE0-D3(BJ)": 1.959}, {"member": "Bi(OiPr)3", "PBE0-D3(BJ)": 2.053}]}]}